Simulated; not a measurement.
{"formula": "Co3Al3Si", "space_group": "R-3m", "property": "orbital make-up of the electronic states", "method": {"name": "r²SCAN, with Löwdin's projections of the states", "program": "our DFT code", "known_error": "In our tests on 61 crystals, our DFT code and VASP agreed within 0.05 eV on a centre and 1 point on a share nine times in ten, but another choice of orbitals often changes a share by 10 to 60% of itself, and typically moves a centre by 0.1 eV, or by 0.3 for an early metal's d and 0.7 for a metal's p."}, "notes": ["Our DFT code projects the states on free atoms' orbitals, made orthogonal by Löwdin's method, and our own script averages over energy, so counts and shares are approximate.", "A shell's centre is the mean energy of the middle 80% of its filled states, over all its element's atoms, and its marks are the means around their 10% and 90% points. Its count includes its share of the bonds, so a formally empty shell has one too.", "Energies are from the Fermi level, and states are counted down to −12 eV, or −17 for Al 3p and Si 3p. A shell may have gaps between its marks, so its centre is a mean and needn't be a level. Weight in a distant band can pull a mark far out, and the centre too.", "Densities of states are of both spins, and are converged to about 5%, except beside narrow peaks and in dips. Those at the Fermi level are averaged over about 0.1 eV, so beside a steep edge they take in its tail.", "The rest of the states lies in shells that aren't named, such as most elements' outer s, or in no orbital, as between the atoms. Most metals' empty p shells aren't projected on, so their neighbours' counts and shares take in part of that weight.", "The remaining notes are on the crystal's structure and ground state.", "r²SCAN puts the magnetic metals Cr, Fe and Co too low in energy beside many of their compounds, so one that has been made can seem unstable, most of all where that element is among its competing phases.", "r²SCAN can give a metal moments that are too large, or that the real one lacks, and can choose the wrong order."], "values": {"filled_shells": {"Co 3d": {"electrons_per_atom": 8.1, "centre_eV": -2.12, "lower_mark_eV": -4.3, "upper_mark_eV": -1.0}, "Al 3p": {"electrons_per_atom": 2.2, "centre_eV": -4.38, "lower_mark_eV": -9.0, "upper_mark_eV": -1.2}, "Si 3p": {"electrons_per_atom": 2.9, "centre_eV": -4.64, "lower_mark_eV": -7.9, "upper_mark_eV": -1.5}}, "states_at_the_fermi_level_per_eV_per_atom": 0.36, "mean_states_per_eV_per_atom_in_ranges_from_the_fermi_level": {"−1.5 to 0 eV": 0.92, "−0.3 to 0 eV": 0.4, "0 to 0.3 eV": 0.35, "0 to 1.5 eV": 0.39}, "shares_at_the_fermi_level_percent": {"Co 3d": 55, "Al 3p": 25, "Si 3p": 9, "the rest": 11}, "states_at_the_fermi_level_per_eV_per_atom_of_its_element": {"Co 3d": 0.46, "Al 3p": 0.21, "Si 3p": 0.23}}, "structure": {"cell": {"a": 7.826, "c": 4.91}, "sites": [["Co", "9d", 0.5, 0, 0.5], ["Al", "9e", 0.5, 0, 0], ["Si", "3a", 0, 0, 0]], "relaxed_in": "r²SCAN", "starting_structure": "a calculated one from the Alexandria database"}, "ground_state": {"method": "r²SCAN", "program": "our DFT code", "energy_above_hull_meV_per_atom": 93, "magnetic_order": "ferromagnetic"}, "notes_on_the_results": {"notes": ["Within 1.5 eV of the Fermi level the density of states, per eV and atom and averaged over about 0.1 eV, is highest (2.21) at −1.45 eV. It stays above half of that from −2.28 to −1.02 eV, which reaches beyond those 1.5 eV. Within 1.5 eV of the Fermi level it is lowest (0.27) at the upper end of that range."]}, "run_times": {"this_property": ["Our DFT code, r²SCAN single point with density of states (7 atoms, 9×9×9 k-mesh, 17×17×17 k-mesh for the density of states, spin-polarised): 27 s on 16 vCPUs (AMD EPYC)."]}}